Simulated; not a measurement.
{"formula": "Pd6PtCu5", "space_group": "P2/m", "property": "plasma frequency and Fermi velocity", "method": {"name": "r²SCAN", "program": "The DFT code and BoltzTraP2 26.3.1", "known_error": "In our tests on 28 metals, its plasma frequencies missed the measured ones by 13% in the median and were mostly too high, most of all in the magnets Fe and FeSn, at 1.7 and 2.6 times the measured."}, "notes": ["BoltzTraP2 interpolated the bands from 7026 irreducible k-points. The sums over the Fermi surface are at 300 K, without spin–orbit coupling. The plasma frequency is Drude's, unscreened. All electrons are taken to have one mean free path λ, which isn't calculated. Correlations that make electrons heavier are left out."], "values": {"plasma_frequency_eV": 4.41, "rms_fermi_velocity_1e5_m_per_s": 3.96, "resistivity_times_mean_free_path_1e-16_ohm_m2": 11.8, "lowest_plasma_frequency_eV": 3.47, "highest_plasma_frequency_eV": 5.11, "resistivity_times_mean_free_path_along_best_axis_1e-16_ohm_m2": 8.89, "resistivity_times_mean_free_path_along_worst_axis_1e-16_ohm_m2": 18.4}, "structure": {"cell": {"a": 4.587, "b": 5.433, "c": 6.565, "beta": 92.4}, "sites": [["Pd", "2i", 0, 0.2543, 0], ["Pd", "4o", 0.3194, 0.2521, 0.6595], ["Pt", "1d", 0.5, 0, 0], ["Cu", "1e", 0.5, 0.5, 0], ["Cu", "2m", 0.177, 0, 0.3307], ["Cu", "2n", 0.1759, 0.5, 0.3303]], "relaxed_in": "r²SCAN", "starting_structure": "a calculated one from the Alexandria database"}, "ground_state": {"method": "r²SCAN", "program": "dft", "energy_above_hull_meV_per_atom": 20, "magnetic_order": "none"}, "notes_on_the_results": {"notes": ["The plasma frequency is 5.11 eV at 14° from [10−1], 4.49 along b and 3.47 at 20° from the normal to the bc plane, with a root mean square of 4.41. On their own k-mesh, these sums have 0.65 states per eV and atom at the Fermi level.", "The resistivity times λ is 8.89 × 10⁻¹⁶ Ω m² at 12° from [10−1], 11.4 along b and 18.4 at 22° from the normal to the bc plane, with a harmonic mean of 11.8."]}, "run_times": {"this_property": ["r²SCAN single point with band energies, 23 runs (12 atoms, 288 k-points): from 15 s (bands at 144 k-points) to 40 s (bands at 635 k-points) on 16 vCPUs, summing to 10 min.", "BoltzTraP2, band interpolation and Boltzmann transport, 4 runs (12 atoms, 12 bands): from 10 s (357 irreducible k-points) to 35 s (2,538 irreducible k-points) on 4 vCPUs (AMD EPYC), summing to 71 s.", "BoltzTraP2, band interpolation and Boltzmann transport (12 atoms, 12 bands, 7,026 irreducible k-points): 2.1 min on 32 vCPUs (AMD EPYC).", "Together these used 3.9 vCPU-hours."]}}